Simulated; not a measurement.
{"formula": "YTiNbO6", "space_group": "P2_1/c", "property": "elastic stiffness", "method": {"name": "r²SCAN, from the stresses under strains of about 1% with the atoms relaxed, at 0 K", "program": "dft", "known_error": "In our tests of r²SCAN on semiconductors and insulators without moments, the bulk modulus was typically 6% from the measured one (167 crystals), and the shear modulus 4%, mostly too high (57)."}, "notes": ["The constants are the independent ones, in Voigt's notation, with x along a and y in the plane of a and b.", "The first three moduli are a polycrystal's, as Hill's means of Reuss's and Voigt's bounds, and they give the sound speeds and the Debye temperature. The hydrostatic bulk modulus is a single crystal's, in the limit of zero pressure. The minimum conductivity is Cahill's estimate of what vibrations alone would carry in the same solid fully disordered, at high temperature, and isn't the crystal's.", "An elastically stable crystal can still have unstable vibrations.", "The remaining notes are on the crystal's structure and ground state.", "In a wide-gap oxide of Ti, V, Nb, Ta, Mo or W, the gap in r²SCAN is typically 0 to 15% below the measured edge of absorption, by our tests."], "values": {"bulk_modulus_GPa": 165, "shear_modulus_GPa": 79.2, "young_modulus_GPa": 205, "poisson_ratio": 0.29, "elastically_stable": true, "elastic_constants_GPa": {"C11": 305, "C12": 146, "C13": 92.0, "C22": 312, "C23": 114, "C33": 211, "C44": 68.4, "C55": 73.2, "C66": 102, "C15": 4.2, "C25": 4.9, "C35": 0.6, "C46": -0.9}, "density_g_per_cm3": 5.12, "hydrostatic_bulk_modulus_GPa": 160, "bulk_modulus_bounds_GPa": [160, 170], "shear_modulus_bounds_GPa": [77.9, 80.5], "universal_anisotropy_index": 0.23, "bulk_over_shear_modulus": 2.09, "young_moduli_along_x_y_z_GPa": [228, 216, 163], "linear_compressibilities_along_x_y_z_per_TPa": [1.71, 1.19, 3.35], "longitudinal_sound_speed_km_per_s": 7.27, "transverse_sound_speed_km_per_s": 3.93, "mean_sound_speed_km_per_s": 4.39, "debye_temperature_K": 575, "minimum_lattice_thermal_conductivity_W_per_m_K": 1.6}, "structure": {"cell": {"a": 5.179, "b": 14.642, "c": 5.572, "beta": 90.56}, "sites": [["Y", "4e", 0.2441, 0.0002, 0.2366], ["Ti", "4e", 0.1861, 0.6643, 0.1893], ["Nb", "4e", 0.3214, 0.1692, 0.6829], ["O", "4e", 0.0362, 0.0926, 0.5567], ["O", "4e", 0.0841, 0.5868, 0.4122], ["O", "4e", 0.1428, 0.2401, 0.3606], ["O", "4e", 0.3592, 0.7577, 0.3663], ["O", "4e", 0.4169, 0.0852, 0.9092], ["O", "4e", 0.4638, 0.5924, 0.0668]], "relaxed_in": "r²SCAN", "starting_structure": "a calculated one from the Materials Project"}, "ground_state": {"method": "r²SCAN", "program": "dft", "energy_above_hull_meV_per_atom": 7, "magnetic_order": "none"}, "run_times": {"this_property": ["r²SCAN relaxation in a fixed cell for the elastic constants, 6 runs (36 atoms, 60 k-points): from 25 s (4 steps) to 60 s (7 steps) on 16 vCPUs (AMD EPYC), summing to 3.9 min.", "r²SCAN relaxation in a fixed cell for the elastic constants, 2 runs (36 atoms, 60 k-points): 94 s (6 steps) and 1.9 min (7 steps) on 4 vCPUs (AMD EPYC).", "r²SCAN relaxation in a fixed cell for the elastic constants (36 atoms, 60 k-points, 7 steps): 5 s on one H100 GPU.", "Together these used 76 vCPU-minutes and 5 s of an H100."]}}